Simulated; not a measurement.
{"formula": "CaMgCdF6", "space_group": "P4_2nm", "property": "band gap", "method": {"name": "HSE06, without phonons or spin–orbit coupling, but for the values that name the coupling", "program": "dft"}, "values": {"band_gap_eV": 7.13, "gap_type": "indirect", "valence_top_at": "R", "conduction_bottom_at": "Γ", "least_direct_gap_eV": 7.34, "least_direct_gap_at": "Γ", "band_gap_with_spin_orbit_eV": 7.12}, "structure": {"cell": {"a": 4.977, "c": 10.057}, "sites": [["Ca", "2a", 0, 0, 0], ["Mg", "2a", 0, 0, 0.3342], ["Cd", "2a", 0, 0, 0.6686], ["F", "4c", 0.1845, 0.1845, 0.4859], ["F", "4c", 0.1867, 0.1867, 0.1834], ["F", "4c", 0.2157, 0.2157, 0.8334]], "relaxed_in": "r²SCAN", "starting_structure": "a calculated one from the Alexandria database"}, "ground_state": {"method": "r²SCAN", "program": "dft", "energy_above_hull_meV_per_atom": 56, "band_gap_eV": 5.72, "magnetic_order": "none"}, "notes_on_the_results": {"notes": ["The gap with spin–orbit coupling is HSE06's, less the 0.01 eV that the coupling takes from the gap in r²SCAN on this structure."], "on_the_method": {"known_error": "In our tests on 19 halides to which it gave over 6 eV, HSE06 was 2 eV narrower than the measured gap on average."}}, "run_times": {"this_property": ["HSE06 single point with band energies (18 atoms, 18 k-points, bands at 4 k-points): 24 s on 16 vCPUs (Intel Xeon).", "r²SCAN+SOC single point with band energies (18 atoms, 75 k-points, with a search for the band edges over many further k-points): 77 s on 16 vCPUs (Intel Xeon).", "Together these used 27 vCPU-minutes.", "Of these, the runs added for a study of the band edges with spin–orbit coupling (methods run: r²SCAN+SOC) used 21 vCPU-minutes.", "A calculation may also rest on runs that weren't added for it."]}}